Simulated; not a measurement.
{"formula": "Li2O", "space_group": "Fm-3m", "property": "relaxed structure and ground state", "method": {"name": "r²SCAN", "program": "dft", "in_general": "The crystal is relaxed with density functional theory in a plane-wave PAW code, using r²SCAN, a meta-GGA functional, with spin. DFT starts from a learned potential's guess (PET-MAD or PET-OMat) where that lies near the starting structure, and from the starting structure too where the guess goes far. A few collinear magnetic orders are tried wherever a moment survives, and the relaxation keeps the starting symmetry unless such an order lowers it. All this is at 0 K, for perfectly ordered crystals, without zero-point energy, spin–orbit coupling, a Hubbard U or long-range dispersion forces."}, "structure": {"cell": {"a": 4.573}, "sites": [["Li", "8c", 0.25, 0.25, 0.25], ["O", "4a", 0, 0, 0]], "relaxed_in": "r²SCAN", "starting_structure": "a measured one from the Crystallography Open Database", "before_relaxation": {"space_group": "Fm-3m", "cell": {"a": 4.614}, "sites": [["Li", "8c", 0.25, 0.25, 0.25], ["O", "4a", 0, 0, 0]]}}, "values": {"volume_Å3_per_atom": 7.97, "density_g_per_cm3": 2.08, "formation_energy_eV_per_atom": -1.982, "cohesive_energy_eV_per_atom": 3.98, "band_gap_eV": 5.77, "least_direct_gap_eV": 6.2, "magnetic_order": "none"}, "measured": ["Measured at an unlisted temperature: a = 4.614 Å (David et al., Journal of the American Chemical Society, 2007; COD 4121514). The relaxed volume is 2.6% smaller."], "notes_on_the_results": {"notes": ["Relaxed Li₂O: space group Fm-3m, 3 atoms in the primitive cell, 7.97 Å³ per atom, 2.08 g/cm³", "Neighbours: Li has 4 O at 1.98 Å [LiO₄ tetrahedron]. O has 8 Li at 1.98 Å [OLi₈ cube]. The shortest Li–Li distance is 2.29 Å.", "Formation energy: −1.982 eV per atom, from bcc Li (space group Im-3m) and O₂ molecules.", "Cohesive energy: 3.98 eV per atom, from free atoms. The elements' own are Li 1.58, O 2.84.", "Magnetism: no moments survive from a start with parallel spins.", "Band gap (r²SCAN): 5.77 eV, indirect, from Γ to X. The least direct gap is 6.20 eV, at Γ."]}, "run_times": {"this_calculation": ["r²SCAN single point, 2 runs (3 atoms): 1 s (12×12×12 k-mesh) and 2 s (7×7×7 k-mesh, spin-polarised) on 4 vCPUs (Intel Xeon).", "r²SCAN relaxation (3 atoms, 7×7×7 k-mesh, 5 steps): 2 s on 4 vCPUs (Intel Xeon).", "r²SCAN single point with band energies, 3 runs (3 atoms, 7×7×7 k-mesh): from 1 s (bands at 96 k-points) to 1 s (bands at 6 k-points) on 4 vCPUs (Intel Xeon), summing to 3 s.", "Together these used 32 vCPU-seconds."]}}